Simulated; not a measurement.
{"formula": "Sr2FeSbO6", "space_group": "P-1", "property": "orbital make-up of the electronic states", "method": {"name": "r²SCAN+U (U = 2.5 eV on Fe), with Löwdin's projections of the states", "program": "our DFT code", "known_error": "In our tests on eleven compounds of Cr to Ni, VASP's U, which acts on other orbitals than our DFT code's, gave the d states 1 to 9 points more of the valence edge, in one made the lowest empty state another band's, and moved the d states' centre up by up to 0.4 eV and the anion's p down by up to 0.6 in the five where those were compared, while another choice of orbitals often changes a share by 10 to 60% of itself."}, "notes": ["Our DFT code projects the states on free atoms' orbitals, made orthogonal by Löwdin's method, and our own script averages over energy, so counts and shares are approximate.", "A shell's centre is the mean energy of the middle 80% of its filled states, over all its element's atoms, and its marks are the means around their 10% and 90% points. Its count includes its share of the bonds, so a formally empty shell has one too.", "What a shell has below the lowest energy that is counted, as in the 2s bands of N, O and F, is left out, so its count can be short.", "Energies are from the valence-band top, and states are counted down to −12 eV, or −17 for Sb 5s. A shell may have gaps between its marks, so its centre is a mean and needn't be a level. Weight in a distant band can pull a mark far out, and the centre too.", "The U lowers the filled states of the shell that it acts on and raises the empty ones, so these figures depend on its size.", "The shares of the highest filled and the lowest empty state are means over any states that are degenerate with them. Those within 0.3 eV can differ, since a flatter band nearby can outweigh that state.", "The rest of the states lies in shells that aren't named, such as most elements' outer s, or in no orbital, as between the atoms. Most metals' empty p shells aren't projected on, so their neighbours' counts and shares take in part of that weight.", "The empty d shell of Sr is projected on for the shares, and not for the counts.", "The d shell of Sr is wide enough to take in part of the neighbours' states, so its weight in the filled states can be too high.", "These states are calculated without spin–orbit coupling, which would split Sb 5p.", "The remaining notes are on the crystal's structure and ground state.", "The crystal's structure is within 0.1 Å of space group C2/m.", "In our tests on oxides, the gap in r²SCAN with a U missed measured ones by 0.5 eV on average, and was about as often too wide as too narrow.", "r²SCAN+U can choose the wrong magnetic order, or give one to a crystal that really has none."], "values": {"filled_shells": {"Fe 3d": {"electrons_per_atom": 5.6, "centre_eV": -5.75, "lower_mark_eV": -7.1, "upper_mark_eV": -1.9}, "Sb 5s": {"electrons_per_atom": 0.6, "centre_eV": -8.28, "lower_mark_eV": -8.8, "upper_mark_eV": -5.4}, "Sb 5p": {"electrons_per_atom": 1.0, "centre_eV": -4.79, "lower_mark_eV": -6.4, "upper_mark_eV": -2.3}, "O 2p": {"electrons_per_atom": 5.2, "centre_eV": -2.28, "lower_mark_eV": -5.5, "upper_mark_eV": -0.7}}, "shares_within_0.3_eV_of_the_valence_band_top_percent": {"O 2p": 83, "Fe 3d": 13, "Sr 4d": 1, "the rest": 3}, "shares_within_0.3_eV_of_the_conduction_band_bottom_percent": {"Fe 3d": 87, "O 2p": 9, "Sr 4d": 1, "Sb 5s": 1, "the rest": 1}, "shares_of_the_highest_filled_state_percent": {"O 2p": 79, "Fe 3d": 17, "the rest": 3}, "shares_of_the_lowest_empty_state_percent": {"Fe 3d": 71, "Sb 5s": 12, "O 2p": 11, "the rest": 6}}, "structure": {"cell": {"a": 5.601, "b": 5.602, "c": 5.603, "alpha": 89.69, "beta": 60.04, "gamma": 60.01}, "sites": [["Sr", "2i", 0.4976, 0.7527, 0.2524], ["Fe", "1a", 0, 0, 0], ["Sb", "1g", 0, 0.5, 0.5], ["O", "2i", 0.0017, 0.7751, 0.7185], ["O", "2i", 0.0483, 0.6964, 0.2009], ["O", "2i", 0.4956, 0.2267, 0.2776]], "relaxed_in": "r²SCAN+U (U = 2.5 eV on Fe)", "starting_structure": "a calculated one from the Alexandria database"}, "ground_state": {"method": "r²SCAN+U", "program": "our DFT code", "energy_above_hull_meV_per_atom": 0, "magnetic_order": "antiferromagnetic"}, "notes_on_the_results": {"notes": ["The remaining notes are on the crystal's structure and ground state.", "The crystal's relaxation began in space group R-3 with 10 atoms in the primitive cell, and didn't keep that symmetry."]}, "run_times": {"this_property": ["Our DFT code, r²SCAN+U single point with density of states, 2 runs (20 atoms, 100 k-points, 700-point k-mesh for the density of states, spin-polarised): 2.2 to 2.5 min each on 16 vCPUs (AMD EPYC).", "Of these, the runs added for the analysis of the shells (methods run: r²SCAN+U) used 40 vCPU-minutes.", "Of these, the runs added for the analysis of the band edges (methods run: r²SCAN+U) used 36 vCPU-minutes.", "A calculation may also rest on runs that weren't added for it."]}}